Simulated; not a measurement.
{"fragment": "Al(CH3)", "formula": "AlCH3", "covered_by": "Cl*, 7 in the cell, or 7.5 a nm²", "face": "NiAl(110)", "about": "Part of a network of reactions for the thermal atomic layer deposition of NiAl on itself. The slab was cut from the crystal at rev-vdW-DF2's lattice (a = 2.881 Å), and is 6.2 Å thick, with its lowest 50% of atoms held and Al and Ni outermost. In rev-vdW-DF2 it had the lowest surface energy of 8 endings of 5 low-index faces that aren't polar, each in its smallest cell, at chemical potentials midway between those of the film's equilibria with its two neighbouring solids. In rev-vdW-DF2's tests of this slab with Cl, CO and an adatom, a finer k-mesh than the energies' moved an energy of adsorption by up to 0.02 eV (1.2%), a wider cell (where the site was the same) by 0.01 eV (1.1%), and more held layers by 0.04 eV (2.9%), where the percentages are of those energies' mean size.", "method": "Plane-wave PAW DFT in our DFT code. rev-vdW-DF2 made the structures and vibrations, from starts that learned potentials proposed, and r²SCAN+rVV10, optB88-vdW and RPBE are single points on those structures. optB88-vdW is close kin to rev-vdW-DF2, so their agreement shows little. RPBE has no dispersion, so it binds large fragments too weakly, to the slab and to each other. A star marks what is adsorbed. Energies are electronic, with no zero-point energy unless they say so. PET-MAD ran with D3 dispersion. The slab is Al32Ni32, with its lowest 32 atoms held, in a cell of 0.94 nm² by 25 Å, with a dipole correction. Its k-mesh is 2×2 shifted for structures and 3×3 for energies, which are extrapolated from a Gaussian smearing of 0.2 eV. Each energy had a search for lower electronic states. rev-vdW-DF2's also tested for a magnet, and the other methods have spin only where it found one. In a bond or a structure the slab's atoms are marked (s) and the layer's (l), and z is from the slab's highest atom under the layer alone. Atoms count as bonded within 1.22 times the sum of their covalent radii plus 0.1 Å, and hollows of different stacking aren't told apart. Wavenumbers are with the slab held still, so by the reduced mass the stretch of a bond to one of its atoms is too low, by up to about half where that atom is much the lighter. The layer is held still too, so the stretch of a heavy atom's bond to one of its light atoms can be several times too low. The layer's copies are spectators, and whatever the equation names is added to them. Every structure has that same count, which stay whole on the slab but are arranged anew, and its energy is taken against the layer alone, as its own search arranged it, which needn't be the lowest way. What is added can squeeze the spectators into the rest of a small cell, which can cost more than on a wide face at this coverage. Only a metal atom that is added, bare or in a complex, may bond to spectators, and not if one of its ligands is their like. Any other bond to one counts as another species, and so as another step. Whether such a layer would form, or last at a process's temperature, isn't tested here.", "the_layer_alone_in_rev-vdW-DF2": {"copies_by_their_bonds": {"Cl to 2 Al and 1 Ni": 7}}, "known_errors": ["Against 9 binding energies of H, O and small molecules on Ru, Rh and Ir, derived from measurements, the mean absolute error was 0.33 eV (29% of the mean size) in rev-vdW-DF2, 0.49 (43%) in r²SCAN+rVV10, 0.33 (29%) in optB88-vdW and 0.29 (25%) in RPBE. In rev-vdW-DF2, all of them were too strong. RPBE's error is mostly that of NH₃ and two alkanes, which it binds too weakly or not at all. In rev-vdW-DF2, 7 differences between them of over 0.2 eV (0.61 on average) were 25% off, and 100% had the right sign. So rev-vdW-DF2 missed our pass mark (0.2 eV and 25%, with differences under 50% off and 85% right in sign). Trends between faces are barely tested. No measured case had a halogen, a precursor or a large ligand, or was on Mo or a compound.", "In all 26 whole reactions that were checked against tabulated enthalpies (of metal halides, carbonyls and RuO₄), all four methods put the way from the gaseous precursor to the film too far uphill, by a mean 1.6 to 1.9 eV a molecule (47% to 57% of the mean size). Their spread doesn't show this error, and how it's shared among the steps is unknown.", "That check is of clean faces. Among spectators only two values were checked, water's binding among O on Ru and CO's barrier to burning among O on Rh (with 0.44 of a layer, against the measured 0.5), and the mean absolute error was 0.18 eV (20% of the mean size) in rev-vdW-DF2, 0.33 (37%) in r²SCAN+rVV10, 0.18 (21%) in optB88-vdW and 0.27 (30%) in RPBE. These are too few for a pass.", "A lower arrangement may exist. A fragment that is no step's reactant has seldom had such a start.", "Of 161 random states and tops on covered faces, a search twice as long from another seed found one lower by over 0.1 eV for 29 (18%), by 1.12 eV at most, and only a higher one for 25. It found one for 1 of the 2 that had none.", "In 14 random cases with no spin in the narrower cells, VASP's r²SCAN+rVV10 gave the saddles' heights over their two ends within 0.008 eV of this program's on average (1.0% of their mean size), and 0.04 eV at worst."], "search": "The learned potential PET-MAD relaxed 56 starts, and then 32 changes to the lowest. Some were set aside, as a spectator rose out of contact with the slab (4 starts). Another learned potential relaxed the lowest again. DFT relaxed 5 of the proposed structures.", "reaction": "Al(solid) + CH4(g) → Al(CH3)* + 0.5 H2(g)", "its_energy_eV": {"covered": {"rev-vdW-DF2": -0.96, "r²SCAN+rVV10": -0.98, "optB88-vdW": -1.13, "RPBE": -0.57, "range": "0.56 eV, 62% of their mean size (0.17 eV without RPBE)", "signs": "agree"}, "clean": {"rev-vdW-DF2": -0.31, "r²SCAN+rVV10": -0.39, "optB88-vdW": -0.39, "RPBE": -0.04}}, "rise_from_the_clean_face_eV": {"rev-vdW-DF2": -0.65, "r²SCAN+rVV10": -0.59, "optB88-vdW": -0.74, "RPBE": -0.53, "range": "0.21 eV, 33% of their mean size (0.15 eV without RPBE)", "signs": "agree"}, "in_rev-vdW-DF2": {"bonded": "Al to 2 Al and 1 Ni; Al to a spectator's Cl (×2)", "bonded_on_the_clean_face": "Al to 2 Al and 2 Ni", "bonds_to_the_slab_Å": {"Al1–Ni(s)": [2.37], "Al1–Al(s)": [3.13, 3.14]}, "own_bonds_Å": {"Al1–C2": 1.96, "C2–H3": 1.1, "C2–H4": 1.1, "C2–H5": 1.1}, "bader_charge_e": 1.44, "bader_charges_e": {"Al1": 2.12, "C2": -0.71, "H3": 0.01, "H4": 0.01, "H5": 0.01}, "work_function_eV": {"the_layer_alone": 5.04, "with_it": 5.06}, "wavenumbers_cm-1": "81 124 146 183 251 253 629 654 665 1174 1394 1398 2937 3012 3029", "to_the_nearest_spectators_Å": ["Al1–Cl(l) 2.33", "Al1–Cl(l) 2.33", "H4–Cl(l) 2.88"], "structure_Å": "Al1 0.00 0.00 2.13; C2 0.71 1.05 3.62; H3 1.80 1.15 3.57; H4 0.27 2.06 3.65; H5 0.46 0.54 4.56; Al(s) -2.39 0.07 0.11; Al(s) 0.87 -2.23 0.10; Ni(s) 0.09 0.12 -0.24; Cl(l) 0.78 -2.17 2.51; Cl(l) -2.30 -0.07 2.52; Cl(l) -0.77 3.95 1.73"}, "run_times": ["a search for a fragment's layers with the learned potential PET-MAD (80 atoms): 1,263 s on 16 vCPUs (AMD EPYC).", "anneals by molecular dynamics, and relaxations with a learned potential, and not DFT (71 atoms): 109 s on one shared H100.", "relaxations with a learned potential, and not DFT, 2 runs (71 to 76 atoms): 2 s each on one shared H100.", "rev-vdW-DF2 relaxation of a slab in our DFT code, 9 runs (71 to 76 atoms): 41 to 335 s each on 16 vCPUs (AMD EPYC, Intel Xeon).", "rev-vdW-DF2 single point on a slab in our DFT code, with a search for lower electronic states, 4 runs (71 to 76 atoms): 23 to 385 s each on 16 vCPUs (AMD EPYC, Intel Xeon).", "a search for a fragment's poses with the learned potential PET-MAD (69 atoms): 110 s on 16 vCPUs (AMD EPYC).", "a search for a fragment's poses among spectators with the learned potential PET-MAD (76 atoms): 269 s on 16 vCPUs (Intel Xeon).", "r²SCAN+rVV10 single point on a slab in our DFT code, with a search for lower electronic states, 2 runs (71 to 76 atoms): 231 to 256 s each on 16 vCPUs (Intel Xeon).", "optB88-vdW single point on a slab in our DFT code, with a search for lower electronic states, 2 runs (71 to 76 atoms): 42 to 79 s each on 16 vCPUs (AMD EPYC, Intel Xeon).", "RPBE single point on a slab in our DFT code, with a search for lower electronic states, 2 runs (71 to 76 atoms): 24 to 45 s each on 16 vCPUs (AMD EPYC).", "rev-vdW-DF2 force constants of an adsorbate by finite differences in our DFT code (76 atoms): 298 s on 16 vCPUs (AMD EPYC)."]}